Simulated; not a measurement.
{"formula": "Gd2H2I3Br", "space_group": "P3m1", "property": "refractive index and optical absorption", "method": {"name": "r²SCAN+rVV10 by independent particles, moved to HSE06's gap, without excitons, local fields, phonons or spin–orbit coupling", "program": "dft", "known_error": "We have no test on magnets, and in our tests on 54 other crystals with direct gaps over 1.2 eV, it missed the refractive index measured below the gap by 3% on average."}, "notes": ["In a magnet one shift for all transitions is crude, and those within an ion's own shell, which colour many such crystals, are missing. Local fields would lower the index and the absorption most for light polarised perpendicular to its layers. In our tests on four layered semiconductors, that index less the one within the layers was 0.2 to 0.6 too high, so a large birefringence may be half the real one, and a small one many times too small or of the wrong sign. If p, d or f levels of I form a band edge, spin–orbit coupling mixes them, which can brighten a weak or forbidden transition, though not one that parity forbids, and can shrink the spread between polarisations. r²SCAN+rVV10 misplaces the f levels of Gd, so the transitions from or to them are unreliable.", "Spin–orbit coupling, which is left out, narrows the band gap by an estimated 0.34 eV, and may move the onsets by as much.", "The onsets share the error of HSE06's gap. In our tests on 150 semiconductors to which it gave 1 to 4 eV, HSE06 missed the measured gap by 0.3 eV on average, and was up to about 1 eV too narrow in ionic ones.", "The remaining notes are on the crystal's structure and ground state.", "The gap of a halide in r²SCAN+rVV10 is typically 25 to 35% too narrow, by our tests.", "With spin–orbit coupling a gap in r²SCAN+rVV10 is usually too narrow, so it needn't be nearer the real one than the gap without.", "r²SCAN+rVV10 can choose the wrong magnetic order, or give one to a crystal that really has none."], "values": {"refractive_index_at_long_wavelengths": 2.19, "electronic_permittivity": 4.78, "refractive_index_at_589_nm": 2.26, "refractive_index_at_589_nm_by_polarisation": {"across c": 2.27, "along c": 2.23}, "birefringence_at_long_wavelengths": 0.03, "birefringence_at_589_nm": 0.038, "abbe_number": 23, "onset_of_direct_absorption_at_1_per_μm_eV": 4.2, "onset_above_band_gap_eV": 0.3, "onset_of_direct_absorption_at_10_per_μm_eV": 4.65, "direct_absorption_at_589_nm_per_μm": 0, "efficiency_of_an_ideal_solar_cell_0.5_μm_thick_by_direct_absorption_percent": 0.0}, "structure": {"cell": {"a": 3.984, "c": 15.077}, "sites": [["Gd", "1a", 0, 0, 0], ["Gd", "1a", 0, 0, 0.4845], ["H", "1b", "1/3", "2/3", 0.4866], ["H", "1c", "2/3", "1/3", 0.9998], ["I", "1b", "1/3", "2/3", 0.1414], ["I", "1b", "1/3", "2/3", 0.8583], ["I", "1c", "2/3", "1/3", 0.6266], ["Br", "1c", "2/3", "1/3", 0.3606]], "relaxed_in": "r²SCAN+rVV10", "starting_structure": "a calculated one from the Open Quantum Materials Database"}, "ground_state": {"method": "r²SCAN+rVV10", "program": "dft", "energy_above_hull_meV_per_atom": 4, "magnetic_order": "antiferromagnetic"}, "notes_on_the_results": {"notes": ["Every transition is moved up by 1.25 eV, which makes the least direct gap 3.99 eV, as in HSE06. The band gap in HSE06 is 3.91 eV, and without phonons nothing is absorbed between the two.", "The transition across r²SCAN+rVV10's least direct gap is weak: its Kane energy 2|p|²/m is 0.02 eV, as a mean over polarisations (0.02 across c and 0.01 along c). The first transition at that point whose mean Kane energy is 1 eV or more lies 1.06 eV higher.", "Some polarisation reaches 1 per μm at 4.18 eV, and at 4.26 eV all of them do, a spread of 0.08 eV. By axis, it is first reached at 4.19 eV across c and 4.26 eV along c.", "Up to 11 eV, the mean ε₂, smoothed by 0.1 eV, has peaks of 8.3 at 7.0 eV, 8.3 at 7.9 eV and 4.8 at 10.0 eV."]}, "run_times": {"this_property": ["HSE06 single point with band energies (16 atoms, 18 k-points, bands at 7 k-points, spin-polarised): 2.7 min on 16 vCPUs (Intel Xeon).", "r²SCAN+rVV10 single point with independent-particle optics (16 atoms, 144 k-points, 219 bands, k·p interpolation between the k-points, spin-polarised): 3.5 min on 16 vCPUs (Intel Xeon).", "r²SCAN+rVV10 single point with independent-particle optics (16 atoms, 144 k-points, 1 k-point for the optics, 81 empty bands, spin-polarised): 74 s on 16 vCPUs (AMD EPYC).", "Together these used 2.0 vCPU-hours."]}}